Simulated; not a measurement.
{"formula": "Ba3SmIr2O9", "space_group": "P6_3/mmc", "property": "relaxed structure and formation energy", "method": {"name": "r²SCAN", "program": "our DFT code", "known_error": "On compounds of trivalent lanthanides with 4f in the core in our tests, it missed measured volumes by 1.5% and five formation enthalpies by 0.1 eV per atom on average. Its competing phases and elements may have used any of our builds. Put on one zero, their energies agreed within 0.13 meV per atom in nine of ten, but about one magnetic run in fifty ended in another state."}, "notes": ["A learned potential took the relaxation's first steps, and DFT finished it. No distortion of lower symmetry was looked for, except any that an order of spins or orbitals brings, so the crystal may be unstable against one.", "The values with spin–orbit coupling rest on a further run, with no atom moved and the spins started along c. All the others leave it out. The coupling's change in the states at the Fermi level is from a coarse mesh of k-points, which in our tests left it up to 0.06 per eV per atom off.", "The hull is built from a list of measured and predicted phases of these elements, in the same method. Most of those were relaxed by a learned potential and then loosely by DFT, which in a few left the potential's cell as it was.", "The states at the Fermi level are averaged over about 0.1 eV.", "A label such as Ba1 counts that element's sites, in the structure's order.", "The formation energy is relative to bcc Ba, rhombohedral Sm, fcc Ir and O₂ molecules.", "Our list of phases has no other structure of this formula, so none was compared.", "Sm is calculated as trivalent, with its 4f electrons held in the core, so their moment and levels are left out. Its PAW file is pslibrary's, regenerated with an added f projector that was set by agreement with VASP.", "Holding 4f in the core leaves false steps in formation energy from one lanthanide to the next. In our tests against measurement, and relative to La₂O₃, the sesquioxides in plain r²SCAN are bound too weakly by 0.4 eV for each Pr, 0.25 for Nd and 0.1 for Sm, and too strongly by up to 0.1 for Tb to Er and 0.2 for Tm. Gd's and Lu's, with 4f in the valence, are 0.15 and 0.2 too weak on that scale. The steps are smaller in alloys. The energy above the hull mostly cancels these steps. A frozen 4f shell overstates the lanthanides' contraction.", "Without a U, r²SCAN can turn an insulating oxide or halide with moments into a metal.", "Its values with spin–orbit coupling are our DFT code's without it, plus the changes that VASP finds in r²SCAN, since our DFT code can't add it with our PAW files that hold 4f electrons in the core.", "r²SCAN can give a metal moments that are too large, or that the real one lacks, and can choose the wrong order."], "caution": "Some of these results are doubtful; see the notes after them.", "values": {"formation_energy_eV_per_atom": -2.332, "energy_above_hull_meV_per_atom": 0, "band_gap_eV": 0.0, "states_at_fermi_level_per_eV_per_atom": 0.28, "unenhanced_sommerfeld_coefficient_mJ_per_K2_per_mol_of_atoms": 0.67, "density_g_per_cm3": 8.09, "volume_Å3_per_atom": 14.92, "magnetic_order_without_4f_moments": "ferromagnetic", "kind_of_order_is_decided_in_this_method": false, "net_moment_without_4f_moments_μB_per_formula_unit": 0.96, "formation_energy_with_spin_orbit_eV_per_atom": -2.336, "band_gap_with_spin_orbit_eV": 0.0, "states_at_fermi_level_with_spin_orbit_per_eV_per_atom": 0.32, "dimensions_of_bonding": 3, "is_polar": false, "nearest_neighbours_Å": {"Ir–O": 1.95, "Sm–O": 2.26, "Ba–O": 2.89}, "neighbours": {"Ba1": "12 O (6 at 2.96 and 6 at 2.99 Å) [BaO₁₂ anticuboctahedron]", "Ba2": "12 O (3 at 2.89, 6 at 2.97 and 3 at 3.17 Å) [BaO₁₂ cuboctahedron]", "Sm": "6 O at 2.26 Å [SmO₆ octahedron]", "Ir": "6 O (3 at 1.95 and 3 at 2.04 Å) and 1 Ir at 2.47 Å [IrO₆ octahedron]", "O1": "2 Ir at 2.04 Å (75° apart) and 4 Ba (2 at 2.89 and 2 at 2.96 Å)", "O2": "1 Ir at 1.95 Å, 1 Sm at 2.26 Å and 4 Ba (2 at 2.97, 1 at 2.99 and 1 at 3.17 Å)"}, "shortest_distances_of_other_pairs_Å": {"Ba–Ir": 3.57, "Ba–Sm": 3.68}, "lowest_mixture_of_other_formulas": [{"formula": "Ba4SmIr3O12", "space_group": "C2/m", "share_of_atoms": 0.667, "formation_energy_eV_per_atom": -2.206, "structure_is_by_analogy": true}, {"formula": "Ba2SmIrO6", "space_group": "Fm-3m", "share_of_atoms": 0.333, "formation_energy_eV_per_atom": -2.573, "structure_is_by_analogy": true}], "energy_above_that_mixture_meV_per_atom": -3}, "measured": ["Measured: volume 14.98 Å³/atom (diffraction)."], "structure": {"cell": {"a": 5.925, "c": 14.725}, "sites": [["Ba", "2b", 0, 0, 0.25], ["Ba", "4f", "1/3", "2/3", 0.0962], ["Sm", "2a", 0, 0, 0], ["Ir", "4f", "1/3", "2/3", 0.666], ["O", "6h", 0.5086, 0.0172, 0.25], ["O", "12k", 0.1783, 0.3566, 0.5898]], "relaxed_in": "r²SCAN", "before_relaxation": {"source": "a calculated one from the Materials Project", "space_group": "P6_3/mmc", "cell": {"a": 5.995, "c": 14.869}, "sites": [["Ba", "2b", 0, 0, 0.25], ["Ba", "4f", "1/3", "2/3", 0.0969], ["Sm", "2a", 0, 0, 0], ["Ir", "4f", "1/3", "2/3", 0.6653], ["O", "6h", 0.5092, 0.0184, 0.25], ["O", "12k", 0.1781, 0.3562, 0.5888]]}}, "notes_on_the_results": {"notes": ["Through its 12 O, Ba1 shares faces with 6 Ba, 2 Sm and 6 Ir, and corners with 12 Ba. Through its 12 O, Ba2 shares faces with 7 Ba, 3 Sm and 4 Ir, and corners with 9 Ba and 3 Ir. Through its 6 O, Sm shares faces with 8 Ba, and corners with 6 Ir. Through its 6 O, Ir shares faces with 7 Ba and 1 Ir, and corners with 3 Ba and 3 Sm.", "The relaxed crystal is itself among the listed phases, one from the Materials Project, and the Materials Project or the COD lists a sample in its space group.", "The magnetic order is undecided, since the lowest states are too close to rank with confidence."]}, "run_times": {"relaxation_and_ground_state": ["The learned potential PET-OMat, first guess at the structure, which DFT may not use (30 atoms): 14 s on 4 vCPUs (AMD EPYC).", "Our DFT code, r²SCAN single point, 3 runs (30 atoms): from 20 s (108 k-points, light settings) to 40 s (32 k-points, spin-polarised) on 4 vCPUs (AMD EPYC), summing to 84 s.", "Our DFT code, r²SCAN single point, 17 runs (spin-polarised): from 13 s (30 atoms, 108 k-points, light settings) to 67 s (60 atoms, 54 k-points, light settings) on 16 vCPUs (AMD EPYC), summing to 10 min.", "Our DFT code, r²SCAN relaxation (30 atoms, 147 k-points, spin-polarised, 6 steps): 30 s on 16 vCPUs (AMD EPYC).", "Our DFT code, r²SCAN single point with band energies, 2 runs (30 atoms, 324 k-points, spin-polarised): 44 s (bands at 28 k-points) and 73 s (bands at 72 k-points) on 16 vCPUs (AMD EPYC)."]}}